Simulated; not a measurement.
{"formula": "YScO3", "space_group": "Pnma", "property": "Seebeck coefficient against doping and temperature", "of": {"carriers": "electrons"}, "method": {"name": "Boltzmann equation at a constant relaxation time, on r²SCAN's bands with spin–orbit coupling", "program": "The DFT code and BoltzTraP2 26.3.1", "known_error": "In our only tests with gaps over 1 eV in r²SCAN, on three oxides and TiCoSb, whose gaps reach 2.2 eV, it fell short of all 14 measured coefficients, typically by a third."}, "notes": ["BoltzTraP2 interpolated the bands from 118 k-points that symmetry leaves distinct, and misses further points near the edges by about 2 meV.", "Each mass is that of one parabolic band with as many electrons and the same conductivity or Seebeck coefficient.", "The values without an axis are for grains of all orientations side by side.", "While one sign of carrier conducts, the coefficient depends on how the relaxation time changes with energy, and not on its length. The second set of values has scattering in proportion to the density of states, which in doped crystals missed measurements by more, nearly always falling short, and sometimes had the wrong sign.", "Doping only moves the Fermi level in the static crystal's bands, which is crude at 10²¹ per cm³. Phonon drag and polarons are left out, and whether the crystal can be so doped or so heated isn't calculated.", "The remaining notes are on the crystal's structure and ground state.", "The gap in r²SCAN is typically 20 to 30% too narrow, by our tests."], "caution": "Some of these results are doubtful; see the notes after them.", "values": {"net_doping_per_cm3": [1e+18, 1e+19, 1e+20, 1e+21], "seebeck_coefficient_microvolt_per_K": {"300 K": [-694, -497, -305, -156], "600 K": [-817, -618, -421, -233], "900 K": [-862, -663, -465, -269]}, "seebeck_coefficient_with_scattering_by_density_of_states_microvolt_per_K": {"300 K": [-602, -404, -212, -56], "600 K": [-722, -524, -327, -149], "900 K": [-796, -597, -400, -212]}, "seebeck_coefficient_by_axis_microvolt_per_K": {"a": {"300 K": [-684, -486, -299, -169], "600 K": [-834, -636, -439, -253], "900 K": [-879, -681, -483, -287]}, "b": {"300 K": [-680, -482, -289, -133], "600 K": [-784, -586, -389, -199], "900 K": [-824, -626, -428, -231]}, "c": {"300 K": [-750, -552, -356, -184], "600 K": [-850, -652, -454, -260], "900 K": [-888, -690, -492, -294]}}, "conductivity_over_relaxation_time_1e18_per_ohm_m_s": {"300 K": [0.0098, 0.098, 0.96, 8.6], "600 K": [0.0074, 0.074, 0.73, 6.9], "900 K": [0.0059, 0.059, 0.59, 5.7]}, "conductivity_over_relaxation_time_by_axis_1e18_per_ohm_m_s": {"a": {"300 K": [0.0081, 0.081, 0.78, 6.7], "600 K": [0.0064, 0.064, 0.64, 6.1], "900 K": [0.0056, 0.056, 0.56, 5.5]}, "b": {"300 K": [0.016, 0.16, 1.5, 12], "600 K": [0.0098, 0.097, 0.96, 8.6], "900 K": [0.0066, 0.066, 0.66, 6.1]}, "c": {"300 K": [0.0056, 0.056, 0.58, 6.6], "600 K": [0.006, 0.06, 0.6, 6.0], "900 K": [0.0055, 0.055, 0.55, 5.5]}}, "fermi_level_above_the_conduction_band_bottom_eV": {"300 K": [-0.14, -0.08, -0.02, 0.06], "600 K": [-0.35, -0.23, -0.12, 0.01], "900 K": [-0.6, -0.42, -0.24, -0.05]}, "conductivity_mass_in_electron_masses": {"300 K": [2.9, 2.9, 2.9, 3.3], "600 K": [3.8, 3.8, 3.8, 4.1], "900 K": [4.8, 4.8, 4.8, 5.0]}, "seebeck_mass_in_electron_masses": {"300 K": [4.7, 4.8, 4.9, 6.4], "600 K": [6.1, 6.1, 6.1, 6.4], "900 K": [5.8, 5.8, 5.8, 5.7]}, "highest_power_factor_over_relaxation_time_1e10_W_per_m_K2_s": {"300 K": 21, "600 K": 37, "900 K": 41}, "doping_at_that_power_factor_per_cm3": {"300 K": 1e+21, "600 K": 1e+21, "900 K": 1e+21}, "seebeck_coefficient_at_that_power_factor_microvolt_per_K": {"300 K": -156, "600 K": -233, "900 K": -269}, "gap_of_these_bands_eV": 5.06}, "structure": {"cell": {"a": 5.712, "b": 7.912, "c": 5.42}, "sites": [["Y", "4c", 0.0631, 0.25, 0.4801], ["Sc", "4a", 0, 0, 0], ["O", "4c", 0.4433, 0.25, 0.6294], ["O", "8d", 0.194, 0.5678, 0.6912]], "relaxed_in": "r²SCAN", "starting_structure": "a calculated one from the Materials Project"}, "ground_state": {"method": "r²SCAN", "program": "dft", "energy_above_hull_meV_per_atom": 15, "magnetic_order": "none"}, "notes_on_the_results": {"notes": ["The bands have a gap of 5.06 eV, against a gap of 5.06 eV without spin–orbit coupling.", "Within 0.3 eV of their bottom, the conduction bands have minima at Γ (one valley), at the zone-boundary point k = (0.5, 0, 0.5) (one valley, 0.07 eV higher), at Γ (one valley, 0.09 eV higher), at the zone-boundary point k = (0.5, 0, 0.5) (one valley, 0.10 eV higher) and further off at other points. Here k is in the reciprocal axes of the conventional cell. Valleys with a barrier of under 15 meV between them count as one.", "The highest power factor is sought among the dopings of 10¹⁷ to 10²¹ per cm³ that give the coefficient the carriers' own sign, and leave the Fermi level within 0.5 eV of the gap. At 300, 600 and 900 K it is still rising at one of those limits."]}, "run_times": {"this_property": ["r²SCAN+SOC single point with band energies, 3 runs (20 atoms, 36 k-points): from 16 s (bands at 4 k-points) to 2.1 min (bands at 102 k-points) on 16 vCPUs (AMD EPYC), summing to 3.2 min.", "BoltzTraP2, band interpolation and Boltzmann transport (20 atoms, 25 bands, 118 irreducible k-points): 10 s on 4 vCPUs (AMD EPYC).", "BoltzTraP2, band interpolation and search for valleys (20 atoms, 25 bands, 118 irreducible k-points): 3 s on 4 vCPUs (AMD EPYC).", "Together these used 52 vCPU-minutes."]}}